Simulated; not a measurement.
{"formula": "SrAg2SiSe3S", "space_group": "P1", "property": "piezoelectric response", "method": {"name": "r²SCAN+rVV10, from the Berry phases and stresses of strained cells, the Born charges and the vibrations at Γ, at 0 K, with the response to a field in r²SCAN", "program": "dft", "known_error": "In our tests of r²SCAN on three crystals like wurtzite, d₃₃ was 2 to 20% from the measured one, and a soft crystal's coefficients, or those whose electrons' and atoms' parts largely cancel, can be much further off."}, "notes": ["The coefficients are the independent ones of one domain, in Voigt's notation, with x along a and y in the plane of a and b. e is for a held strain, and d for a free crystal. Both change sign in the inverted crystal.", "The remaining notes are on the crystal's structure and ground state.", "r²SCAN+rVV10 puts Cu's and Ag's filled d levels too high, so such a compound's gap is typically 0.6 to 1.1 eV too narrow, and can close."], "structure": {"cell": {"a": 6.233, "b": 6.305, "c": 6.322, "alpha": 104, "beta": 111.96, "gamma": 112.37}, "sites": [["Ag", "1a", 0, 0, 0], ["Ag", "1a", -0.0006, 0.4004, 0.3718], ["Sr", "1a", 0.4974, 0.1866, 0.6751], ["Si", "1a", 0.511, 0.6871, 0.1769], ["Se", "1a", 0.1223, 0.3383, 0.8258], ["Se", "1a", 0.4977, 0.0355, 0.1466], ["Se", "1a", 0.5112, 0.6632, 0.5309], ["S", "1a", 0.8655, 0.7065, 0.1944]], "relaxed_in": "r²SCAN+rVV10", "starting_structure": "a calculated one from the Open Quantum Materials Database"}, "values": {"largest_longitudinal_e_C_per_m2": 0.41, "largest_longitudinal_d_pC_per_N": 11.2, "largest_shear_d_pC_per_N": 15.4, "size_of_hydrostatic_d_pC_per_N": 3.0, "largest_longitudinal_g_mV_m_per_N": 82.4, "largest_thickness_coupling_k2_percent": 1.7, "largest_shear_thickness_coupling_k2_percent": 2.3, "largest_clamped_film_e31f_C_per_m2": 0.37, "largest_harvesting_figure_GPa": 1.0, "e_C_per_m2": {"e11": 0.17, "e12": 0.06, "e13": 0.17, "e14": 0.01, "e15": 0.17, "e16": 0.12, "e21": 0.0, "e22": -0.04, "e23": 0.12, "e24": -0.01, "e25": 0.07, "e26": 0.03, "e31": 0.03, "e32": -0.08, "e33": 0.01, "e34": 0.01, "e35": 0.12, "e36": 0.1}, "d_pC_per_N": {"d11": 1.6, "d12": -2.0, "d13": 3.2, "d14": -1.3, "d15": 13.4, "d16": 4.3, "d21": -0.6, "d22": -1.7, "d23": 3.4, "d24": -1.5, "d25": 6.2, "d26": 1.0, "d31": 0.7, "d32": -2.2, "d33": 0.9, "d34": -1.2, "d35": 9.7, "d36": 4.9}}, "ground_state": {"method": "r²SCAN+rVV10", "program": "dft", "energy_above_hull_meV_per_atom": 17, "magnetic_order": "none"}, "notes_on_the_results": {"notes": ["Elastic constants, with the atoms free and no field: C₁₁ = 75.0, C₁₂ = 43.8, C₁₃ = 30.7, C₂₂ = 92.3, C₂₃ = 36.9, C₃₃ = 62.3, C₄₄ = 17.4, C₅₅ = 13.4 and C₆₆ = 20.8 GPa, among others.", "The longitudinal e is largest in size along (x, y, z) = (0.76, 0.29, 0.58), at +0.41 C/m². Of that, +0.02 comes from the electrons with the atoms held, and +0.39 from the atoms' shifts.", "A plate's most nearly longitudinal thickness vibration has a coupling k² of up to 1.7%, with the plate's normal along (x, y, z) = (0.74, 0.16, 0.65). Along it, the static permittivity with the cell held is 14.7, and the stiffness against stretching is 68 GPa. A shear thickness vibration's k² is up to 2.3%, with the normal along (x, y, z) = (0.20, 0.61, 0.76). Its motion is along (x, y, z) = (0.79, −0.56, 0.22), with an e of 0.21 C/m² in size and a stiffness at zero field of 14.8 GPa. The static permittivity along that normal is 13.6.", "In a film that its substrate holds in the plane, the transverse coefficient e₃₁,f, which is the charge on its faces for a stretch in the plane, is up to 0.37 C/m² in size, with the film's normal along (x, y, z) = (0.67, 0.25, 0.70). With that normal, e₃₁,f is −0.37 C/m² for a stretch along (x, y, z) = (−0.64, 0.66, 0.38), against −0.20 for one across that. Of the −0.37, −0.08 comes from the electrons with the atoms held, and −0.29 from the atoms' shifts, to which the vibration at 84 cm⁻¹ (37% Sr, 27% Ag and 27% Se, by kinetic energy) gives −0.22. The harvesting figure e₃₁,f²/ε is up to 1.0 GPa, with the normal along (x, y, z) = (0.69, 0.26, 0.68), where the film's relative permittivity is 15.0.", "In size, the largest longitudinal d is 11.2 pC/N, along (x, y, z) = (0.72, 0.18, 0.67). The largest voltage coefficient g of a plate with electrodes on its faces, which is d over the free crystal's permittivity, both along its normal, is 82.4 mV m/N, along (x, y, z) = (0.74, 0.19, 0.65). The largest shear coefficient of any cut is 15.4 pC/N in size, with the field along (x, y, z) = (0.25, 0.59, 0.77), and the shear in a plane that contains the field. The hydrostatic coefficient, which is the polarisation that an equal pressure on all sides gives, is 3.0 pC/N in size."]}, "run_times": {"this_property": ["r²SCAN+rVV10 finite-difference Γ-point phonons with their ground state (8 atoms, 5×5×5 k-mesh): 3.3 min on 16 vCPUs (AMD EPYC).", "r²SCAN DFPT permittivity and Born charges with their ground state (8 atoms, 5×5×5 k-mesh, further k-points of its own for the field's response): 65 s on 16 vCPUs (AMD EPYC).", "r²SCAN+rVV10 single point with Berry-phase polarisation, 13 runs (8 atoms, 6×6×6 k-mesh): 14 to 19 s each on 16 vCPUs (AMD EPYC), summing to 3.7 min.", "Together these used 2.2 vCPU-hours."]}}